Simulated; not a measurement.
{"material": "amorphous Ga₂O₃ on GaAs", "family": "amorphous insulators on silicon, germanium and other cubic channels", "design": {"channel": "GaAs", "host": "Ga", "guest": null, "share": 0.5, "nitrogen": 0}, "what": "one periodic stack of amorphous Ga₂O₃ and GaAs(001), with two interfaces", "formula": "Ga110As40O105", "method": "A stack is periodic, with two abrupt interfaces on GaAs(001), and has no native oxide, interlayer, hydrogen or fixed charge. Both of the channel's faces end in Ga. The insulator has just enough extra anions to take the electrons of the faces' cut bonds. The insulator was melted and quenched between the faces by the learned potential PET-MAD, with every mass set to 25 u, under restraints that keep the channel whole, its back bonds free of anions, the anions apart and the film unpolarised. Then r²SCAN relaxed it for up to about eight steps at one k-point, with the channel's inner planes held, and lined up the two sides by the potentials at their atoms. The insulator's edges are medians over 6 cells of the glass alone, which PET-MAD quenched and r²SCAN relaxed. They are from PBE0 with 1/ε∞ of exact exchange, in one snapshot of PET-MAD's zero-point and 300 K vibrations. The channel's edges are HSE06's at r²SCAN's lattice, with the valence edge raised as spin–orbit coupling raises r²SCAN's. The code is our DFT code, but for the channel's lattice and spin–orbit shift and the glass's ε∞, which are VASP's.", "check_against_measurements": {"summary": "This method failed its check, against internal photoemission from one group on 12 channels and photoemission from seven groups on silicon. Between channels, a change in the insulator's conduction edge over the channel's valence edge was 0.68 eV off (root mean square), where 0.5 was allowed and predicting no change gives 0.70. A change of insulator was 0.69 eV off for electrons, against 0.64, and 0.87 for holes, against 0.92. Without silica, both were about twice as far off as predicting no change. Against internal photoemission, the conduction edges of insulators other than silica lay 0.5 eV too low on silicon, on average, and 0.5 eV too high on germanium. Barriers for holes were 0.7 eV too high on average, and Al₂O₃'s and HfO₂'s on silicon 0.9 to 2.3 eV too high. Nine of the alloy channels weren't compared, SiGe among them. The channel's gap, which the barrier for electrons subtracts, is unchecked, as are the density, the permittivity and the bonds.", "properties": {}}, "caveats": ["The potential feels no long-range field, and it sets where the ions near the interface end up, and so the interface's dipole. Melting eight pairs again in r²SCAN moved their mean barriers by up to 0.7 eV, and the standard errors leave that out.", "A stack has a gap if r²SCAN gives it over 0.3 eV at its one k-point. The others are averaged in, and the mean is unsound if they are the majority.", "By our own rule, a cell is partly crystallised if its cations' strongest Bragg peak is over half a perfect crystal's. Glassy ones have 0.15 to 0.4 of it, and some lie between.", "The hybrid's gaps of these glasses can miss those of real films by about 2 eV either way. Silica's is 9.9 eV against a measured 8.9 (Afanas'ev and Stesmans, 2000)."], "this_stack": {"electron_barrier_ev": 0.485, "hole_barrier_ev": 2.969, "r2scan_gap_at_one_k_point_ev": 1.481}, "mean_of_all_stacks": {"electron_barrier_ev": 0.021, "hole_barrier_ev": 3.433, "percent_with_a_gap": 100.0}, "partly_crystallised": false, "strongest_bragg_peak_of_the_cations": 0.167, "mean_atom_of_the_channel_faces": {"bonds_to_insulator_anions": 2.0, "bonds_to_insulator_cations": 0.188, "bonds_along_the_face": 0.0, "share_with_under_four_bonds": 0.0}, "largest_force_left_ev_angstrom": 0.046, "quench_ps": 14.7, "structure_from_learned_potential": {"lattice_angstrom": [[11.336, 0.0, 0.0], [0.0, 11.336, 0.0], [0.0, 0.0, 31.776]], "sites_fractional": [["Ga", 0.0167, 0.016, 0.4413], ["Ga", 0.2474, 0.2189, 0.4441], ["Ga", 0.0332, 0.5165, 0.4488], ["Ga", 0.2356, 0.7307, 0.4517], ["Ga", 0.551, 0.03, 0.4481], ["Ga", 0.7378, 0.2581, 0.4406], ["Ga", 0.5211, 0.5468, 0.4476], ["Ga", 0.7251, 0.7483, 0.451], ["As", 0.1367, 0.3735, 0.4031], ["As", 0.3903, 0.1164, 0.4027], ["As", 0.1283, 0.8687, 0.4032], ["As", 0.3706, 0.6298, 0.4023], ["As", 0.6238, 0.3966, 0.4003], ["As", 0.8797, 0.1378, 0.4001], ["As", 0.6417, 0.8865, 0.4002], ["As", 0.8757, 0.6253, 0.4078], ["Ga", 0.0054, 0.2582, 0.3566], ["Ga", 0.2542, 0.9965, 0.3582], ["Ga", 0.9979, 0.7482, 0.3589], ["Ga", 0.2531, 0.5007, 0.3569], ["Ga", 0.5032, 0.2564, 0.3579], ["Ga", 0.7603, 0.0092, 0.3553], ["Ga", 0.5027, 0.757, 0.3584], ["Ga", 0.7587, 0.5054, 0.3569], ["As", 0.125, 0.125, 0.3122], ["As", 0.375, 0.375, 0.3122], ["As", 0.125, 0.625, 0.3122], ["As", 0.375, 0.875, 0.3122], ["As", 0.625, 0.125, 0.3122], ["As", 0.875, 0.375, 0.3122], ["As", 0.625, 0.625, 0.3122], ["As", 0.875, 0.875, 0.3122], ["Ga", 0.0, 0.0, 0.2676], ["Ga", 0.25, 0.25, 0.2676], ["Ga", 0.0, 0.5, 0.2676], ["Ga", 0.25, 0.75, 0.2676], ["Ga", 0.5, 0.0, 0.2676], ["Ga", 0.75, 0.25, 0.2676], ["Ga", 0.5, 0.5, 0.2676], ["Ga", 0.75, 0.75, 0.2676], ["As", 0.125, 0.375, 0.223], ["As", 0.375, 0.125, 0.223], ["As", 0.125, 0.875, 0.223], ["As", 0.375, 0.625, 0.223], ["As", 0.625, 0.375, 0.223], ["As", 0.875, 0.125, 0.223], ["As", 0.625, 0.875, 0.223], ["As", 0.875, 0.625, 0.223], ["Ga", 0.0, 0.25, 0.1784], ["Ga", 0.25, 0.0, 0.1784], ["Ga", 0.0, 0.75, 0.1784], ["Ga", 0.25, 0.5, 0.1784], ["Ga", 0.5, 0.25, 0.1784], ["Ga", 0.75, 0.0, 0.1784], ["Ga", 0.5, 0.75, 0.1784], ["Ga", 0.75, 0.5, 0.1784], ["As", 0.125, 0.125, 0.1338], ["As", 0.375, 0.375, 0.1338], ["As", 0.125, 0.625, 0.1338], ["As", 0.375, 0.875, 0.1338], ["As", 0.625, 0.125, 0.1338], ["As", 0.875, 0.375, 0.1338], ["As", 0.625, 0.625, 0.1338], ["As", 0.875, 0.875, 0.1338], ["Ga", 0.9962, 0.0003, 0.0868], ["Ga", 0.2546, 0.247, 0.0911], ["Ga", 0.9982, 0.5003, 0.0889], ["Ga", 0.2506, 0.7547, 0.0878], ["Ga", 0.4987, 0.9968, 0.0883], ["Ga", 0.7505, 0.2536, 0.087], ["Ga", 0.4961, 0.5023, 0.0876], ["Ga", 0.7454, 0.7573, 0.0887], ["As", 0.1381, 0.377, 0.0478], ["As", 0.3666, 0.1173, 0.0456], ["As", 0.1278, 0.8791, 0.0421], ["As", 0.3741, 0.6315, 0.0398], ["As", 0.6234, 0.3836, 0.0419], ["As", 0.871, 0.1269, 0.0397], ["As", 0.6242, 0.8806, 0.0401], ["As", 0.8691, 0.6311, 0.0457], ["Ga", 0.0283, 0.2401, 0.005], ["Ga", 0.228, 0.0218, 0.9933], ["Ga", 0.016, 0.7323, 0.0021], ["Ga", 0.2336, 0.5162, 0.9971], ["Ga", 0.5035, 0.2336, 0.006], ["Ga", 0.7261, 0.0225, 0.9912], ["Ga", 0.5175, 0.7398, 0.9942], ["Ga", 0.7265, 0.5377, 0.998], ["O", 0.6557, 0.3985, 0.8185], ["O", 0.0195, 0.333, 0.9559], ["O", 0.0384, 0.4207, 0.6502], ["O", 0.8526, 0.0098, 0.8548], ["O", 0.2836, 0.2366, 0.5011], ["O", 0.9136, 0.7827, 0.875], ["O", 0.9954, 0.1687, 0.615], ["O", 0.4273, 0.8677, 0.5617], ["O", 0.3502, 0.8995, 0.8657], ["O", 0.1127, 0.6713, 0.659], ["O", 0.3734, 0.6561, 0.6146], ["Ga", 0.6848, 0.2813, 0.783], ["Ga", 0.2324, 0.9949, 0.69], ["O", 0.6678, 0.2082, 0.729], ["O", 0.6048, 0.6828, 0.6462], ["Ga", 0.5894, 0.6903, 0.9056], ["Ga", 0.1979, 0.5445, 0.8946], ["Ga", 0.0996, 0.2983, 0.6173], ["Ga", 0.4106, 0.1952, 0.7706], ["Ga", 0.2674, 0.8849, 0.5491], ["Ga", 0.8335, 0.2259, 0.613], ["O", 0.4954, 0.8063, 0.73], ["Ga", 0.6079, 0.9855, 0.5497], ["O", 0.1122, 0.9416, 0.8868], ["O", 0.1494, 0.6087, 0.4786], ["Ga", 0.1263, 0.574, 0.7985], ["O", 0.4155, 0.4854, 0.7813], ["Ga", 0.7315, 0.4341, 0.905], ["O", 0.1342, 0.111, 0.4645], ["Ga", 0.0607, 0.799, 0.9056], ["Ga", 0.6381, 0.815, 0.816], ["O", 0.7618, 0.7076, 0.7101], ["O", 0.7757, 0.9612, 0.9437], ["Ga", 0.8295, 0.1845, 0.8626], ["O", 0.0463, 0.1087, 0.8045], ["O", 0.5956, 0.3635, 0.9232], ["Ga", 0.3667, 0.9008, 0.8065], ["O", 0.8187, 0.4823, 0.9537], ["Ga", 0.118, 0.5545, 0.7024], ["O", 0.2938, 0.4897, 0.9418], ["O", 0.547, 0.1942, 0.8006], ["Ga", 0.2692, 0.2906, 0.8525], ["O", 0.03, 0.4493, 0.8056], ["O", 0.5531, 0.4845, 0.4971], ["O", 0.1414, 0.3622, 0.8812], ["O", 0.9329, 0.9614, 0.5751], ["O", 0.7066, 0.9344, 0.7035], ["O", 0.1723, 0.8014, 0.582], ["O", 0.7342, 0.0813, 0.5338], ["O", 0.7738, 0.0717, 0.6371], ["Ga", 0.356, 0.7296, 0.73], ["Ga", 0.8336, 0.8792, 0.7356], ["O", 0.5491, 0.938, 0.4973], ["O", 0.547, 0.2064, 0.6544], ["Ga", 0.6026, 0.8117, 0.6908], ["O", 0.0842, 0.5815, 0.9836], ["O", 0.2666, 0.2333, 0.7987], ["O", 0.8393, 0.5177, 0.6537], ["Ga", 0.8029, 0.8963, 0.8942], ["Ga", 0.7787, 0.6657, 0.6491], ["O", 0.1997, 0.2414, 0.6588], ["O", 0.1659, 0.2973, 0.5637], ["O", 0.7996, 0.2843, 0.6666], ["O", 0.6884, 0.5743, 0.8812], ["O", 0.1818, 0.0311, 0.557], ["Ga", 0.127, 0.8063, 0.7617], ["O", 0.3619, 0.0395, 0.7737], ["O", 0.4627, 0.1034, 0.8886], ["O", 0.9804, 0.1689, 0.887], ["O", 0.1279, 0.1417, 0.9725], ["O", 0.7898, 0.8375, 0.7908], ["O", 0.8782, 0.8104, 0.6459], ["Ga", 0.0321, 0.8137, 0.6696], ["O", 0.9756, 0.7934, 0.9534], ["Ga", 0.0167, 0.0316, 0.8562], ["Ga", 0.3665, 0.2304, 0.6628], ["O", 0.8774, 0.049, 0.7315], ["O", 0.4429, 0.6525, 0.8762], ["Ga", 0.9932, 0.4177, 0.8587], ["Ga", 0.9202, 0.3296, 0.5247], ["O", 0.5605, 0.7078, 0.4627], ["O", 0.9167, 0.3675, 0.5806], ["O", 0.5321, 0.8897, 0.6429], ["O", 0.6748, 0.1558, 0.8779], ["O", 0.0466, 0.72, 0.805], ["O", 0.8219, 0.6374, 0.5894], ["Ga", 0.8944, 0.736, 0.8206], ["Ga", 0.4805, 0.7884, 0.5073], ["O", 0.9771, 0.1753, 0.5242], ["O", 0.0278, 0.4343, 0.5011], ["O", 0.237, 0.8459, 0.7138], ["O", 0.7593, 0.4269, 0.7304], ["Ga", 0.6757, 0.5507, 0.8225], ["O", 0.6238, 0.6334, 0.9674], ["O", 0.0255, 0.5446, 0.8974], ["O", 0.3792, 0.2915, 0.6083], ["Ga", 0.5663, 0.1942, 0.9221], ["O", 0.4223, 0.2613, 0.9561], ["Ga", 0.1438, 0.1651, 0.5229], ["Ga", 0.7288, 0.7122, 0.5515], ["Ga", 0.5463, 0.2937, 0.6007], ["O", 0.1883, 0.9186, 0.7974], ["O", 0.703, 0.2716, 0.5815], ["O", 0.8193, 0.6018, 0.7994], ["Ga", 0.9386, 0.1657, 0.7657], ["O", 0.8233, 0.2135, 0.8032], ["Ga", 0.7546, 0.0969, 0.6963], ["Ga", 0.2065, 0.6673, 0.6095], ["Ga", 0.4918, 0.5134, 0.5479], ["O", 0.5256, 0.4348, 0.6875], ["O", 0.3146, 0.8061, 0.4962], ["O", 0.541, 0.9418, 0.8144], ["O", 0.9908, 0.2786, 0.7268], ["Ga", 0.4239, 0.3941, 0.9228], ["O", 0.5243, 0.0859, 0.5814], ["O", 0.3938, 0.3764, 0.8682], ["O", 0.669, 0.8132, 0.8751], ["Ga", 0.9814, 0.4912, 0.9502], ["Ga", 0.6552, 0.2341, 0.5247], ["Ga", 0.6541, 0.338, 0.6927], ["Ga", 0.3803, 0.4508, 0.728], ["O", 0.7809, 0.3147, 0.4948], ["Ga", 0.15, 0.2727, 0.7132], ["Ga", 0.8869, 0.0343, 0.5244], ["O", 0.4788, 0.7828, 0.9397], ["Ga", 0.0666, 0.0227, 0.6008], ["O", 0.3583, 0.0625, 0.6624], ["O", 0.6152, 0.1396, 0.9754], ["O", 0.5768, 0.6679, 0.8055], ["O", 0.101, 0.5593, 0.5812], ["O", 0.2093, 0.4255, 0.7184], ["O", 0.8496, 0.3557, 0.8765], ["O", 0.3514, 0.7449, 0.7901], ["Ga", 0.3143, 0.0288, 0.8995], ["Ga", 0.8182, 0.5789, 0.7413], ["O", 0.1698, 0.1094, 0.7264], ["Ga", 0.1593, 0.5091, 0.5295], ["O", 0.2022, 0.7095, 0.91], ["Ga", 0.1027, 0.2258, 0.9191], ["Ga", 0.3371, 0.3115, 0.551], ["O", 0.3821, 0.2757, 0.7209], ["O", 0.6954, 0.8642, 0.5778], ["Ga", 0.4056, 0.6074, 0.8189], ["Ga", 0.8129, 0.9287, 0.6131], ["O", 0.107, 0.9522, 0.6514], ["Ga", 0.5057, 0.047, 0.636], ["O", 0.991, 0.8281, 0.7261], ["O", 0.536, 0.4706, 0.6017], ["O", 0.7911, 0.7354, 0.5013], ["O", 0.3214, 0.4781, 0.5395], ["Ga", 0.943, 0.5128, 0.6069], ["Ga", 0.4834, 0.5569, 0.6503], ["Ga", 0.4939, 0.7704, 0.6036], ["O", 0.2269, 0.1592, 0.8867], ["O", 0.507, 0.2984, 0.5415], ["O", 0.2432, 0.5654, 0.839], ["O", 0.3021, 0.9547, 0.9496], ["Ga", 0.9059, 0.3977, 0.6934], ["O", 0.9257, 0.9473, 0.4803], ["O", 0.9678, 0.5343, 0.723], ["Ga", 0.3508, 0.7737, 0.9026], ["O", 0.5558, 0.6836, 0.5522], ["Ga", 0.5614, 0.0822, 0.8427], ["Ga", 0.1973, 0.0777, 0.7832], ["O", 0.1813, 0.6449, 0.7476], ["O", 0.3726, 0.5946, 0.6955], ["O", 0.6188, 0.1686, 0.4672]]}, "structure_after_r2scan": {"lattice_angstrom": [[11.336, 0.0, 0.0], [0.0, 11.336, 0.0], [0.0, 0.0, 31.776]], "sites_fractional": [["Ga", 0.0083, 0.0121, 0.4414], ["Ga", 0.2415, 0.215, 0.4455], ["Ga", 0.0256, 0.5114, 0.4487], ["Ga", 0.2265, 0.7271, 0.4504], ["Ga", 0.5437, 0.0264, 0.4483], ["Ga", 0.7302, 0.2551, 0.4427], ["Ga", 0.5161, 0.5424, 0.4467], ["Ga", 0.7206, 0.7445, 0.4519], ["As", 0.1334, 0.3705, 0.4039], ["As", 0.3853, 0.1154, 0.4033], ["As", 0.1228, 0.8676, 0.4029], ["As", 0.3656, 0.6282, 0.402], ["As", 0.6209, 0.3937, 0.4007], ["As", 0.8737, 0.1373, 0.4013], ["As", 0.6388, 0.8846, 0.4009], ["As", 0.8711, 0.6234, 0.4082], ["Ga", 0.0025, 0.2556, 0.357], ["Ga", 0.2515, 0.995, 0.3582], ["Ga", 0.9949, 0.7456, 0.3586], ["Ga", 0.25, 0.498, 0.3568], ["Ga", 0.5007, 0.2537, 0.358], ["Ga", 0.7578, 0.0071, 0.3556], ["Ga", 0.5008, 0.7554, 0.3587], ["Ga", 0.7565, 0.5032, 0.3569], ["As", 0.125, 0.125, 0.3122], ["As", 0.375, 0.375, 0.3122], ["As", 0.125, 0.625, 0.3122], ["As", 0.375, 0.875, 0.3122], ["As", 0.625, 0.125, 0.3122], ["As", 0.875, 0.375, 0.3122], ["As", 0.625, 0.625, 0.3122], ["As", 0.875, 0.875, 0.3122], ["Ga", 0.0, 0.0, 0.2676], ["Ga", 0.25, 0.25, 0.2676], ["Ga", 0.0, 0.5, 0.2676], ["Ga", 0.25, 0.75, 0.2676], ["Ga", 0.5, 0.0, 0.2676], ["Ga", 0.75, 0.25, 0.2676], ["Ga", 0.5, 0.5, 0.2676], ["Ga", 0.75, 0.75, 0.2676], ["As", 0.125, 0.375, 0.223], ["As", 0.375, 0.125, 0.223], ["As", 0.125, 0.875, 0.223], ["As", 0.375, 0.625, 0.223], ["As", 0.625, 0.375, 0.223], ["As", 0.875, 0.125, 0.223], ["As", 0.625, 0.875, 0.223], ["As", 0.875, 0.625, 0.223], ["Ga", 0.0, 0.25, 0.1784], ["Ga", 0.25, 0.0, 0.1784], ["Ga", 0.0, 0.75, 0.1784], ["Ga", 0.25, 0.5, 0.1784], ["Ga", 0.5, 0.25, 0.1784], ["Ga", 0.75, 0.0, 0.1784], ["Ga", 0.5, 0.75, 0.1784], ["Ga", 0.75, 0.5, 0.1784], ["As", 0.125, 0.125, 0.1338], ["As", 0.375, 0.375, 0.1338], ["As", 0.125, 0.625, 0.1338], ["As", 0.375, 0.875, 0.1338], ["As", 0.625, 0.125, 0.1338], ["As", 0.875, 0.375, 0.1338], ["As", 0.625, 0.625, 0.1338], ["As", 0.875, 0.875, 0.1338], ["Ga", 0.9962, 0.9987, 0.0872], ["Ga", 0.2558, 0.2449, 0.0912], ["Ga", 0.9989, 0.4986, 0.0891], ["Ga", 0.2511, 0.7527, 0.0879], ["Ga", 0.4991, 0.9948, 0.0886], ["Ga", 0.7504, 0.2516, 0.087], ["Ga", 0.4961, 0.5008, 0.0876], ["Ga", 0.7456, 0.7557, 0.0887], ["As", 0.1355, 0.372, 0.0481], ["As", 0.3634, 0.1106, 0.046], ["As", 0.1238, 0.8726, 0.0428], ["As", 0.3707, 0.6258, 0.0396], ["As", 0.6203, 0.378, 0.0418], ["As", 0.8677, 0.1208, 0.0399], ["As", 0.6207, 0.8743, 0.0405], ["As", 0.8665, 0.6249, 0.0461], ["Ga", 0.0255, 0.2326, 0.0063], ["Ga", 0.2236, 0.0125, 0.9944], ["Ga", 0.0123, 0.7245, 0.0027], ["Ga", 0.2294, 0.508, 0.9972], ["Ga", 0.5013, 0.2261, 0.0067], ["Ga", 0.7224, 0.0135, 0.9921], ["Ga", 0.5138, 0.7324, 0.9944], ["Ga", 0.7234, 0.5299, 0.9988], ["O", 0.6413, 0.3816, 0.8176], ["O", 0.0143, 0.3224, 0.9567], ["O", 0.0306, 0.4113, 0.6517], ["O", 0.8453, 0.9944, 0.8567], ["O", 0.2778, 0.227, 0.5027], ["O", 0.9071, 0.7667, 0.8761], ["O", 0.982, 0.1571, 0.6164], ["O", 0.4153, 0.8565, 0.5604], ["O", 0.3415, 0.8847, 0.8659], ["O", 0.1015, 0.6595, 0.6593], ["O", 0.3617, 0.6473, 0.6162], ["Ga", 0.6718, 0.2594, 0.785], ["Ga", 0.2203, 0.9803, 0.69], ["O", 0.6561, 0.1965, 0.7291], ["O", 0.5946, 0.6743, 0.6485], ["Ga", 0.5826, 0.6752, 0.9065], ["Ga", 0.1913, 0.5303, 0.8948], ["Ga", 0.0857, 0.2873, 0.6178], ["Ga", 0.4022, 0.1731, 0.7704], ["Ga", 0.2558, 0.8749, 0.548], ["Ga", 0.8205, 0.2126, 0.6145], ["O", 0.4761, 0.7859, 0.7293], ["Ga", 0.6004, 0.9768, 0.5489], ["O", 0.1054, 0.9283, 0.8869], ["O", 0.1407, 0.605, 0.478], ["Ga", 0.1177, 0.558, 0.7984], ["O", 0.4042, 0.4717, 0.7812], ["Ga", 0.7265, 0.4205, 0.9067], ["O", 0.1268, 0.1071, 0.4646], ["Ga", 0.0553, 0.7858, 0.9061], ["Ga", 0.6291, 0.7974, 0.817], ["O", 0.7609, 0.6944, 0.7129], ["O", 0.7626, 0.9437, 0.9449], ["Ga", 0.8217, 0.1693, 0.8634], ["O", 0.035, 0.0913, 0.804], ["O", 0.5893, 0.35, 0.9236], ["Ga", 0.3569, 0.8838, 0.8064], ["O", 0.8142, 0.4713, 0.9546], ["Ga", 0.1102, 0.5374, 0.7014], ["O", 0.2889, 0.4781, 0.942], ["O", 0.5366, 0.1715, 0.8017], ["Ga", 0.2626, 0.2733, 0.8535], ["O", 0.0226, 0.4329, 0.8065], ["O", 0.5435, 0.4763, 0.496], ["O", 0.135, 0.3472, 0.8818], ["O", 0.9215, 0.9519, 0.5755], ["O", 0.6868, 0.9175, 0.7041], ["O", 0.1633, 0.7912, 0.5819], ["O", 0.7264, 0.0744, 0.5351], ["O", 0.7608, 0.0595, 0.6386], ["Ga", 0.337, 0.7086, 0.7308], ["Ga", 0.8165, 0.8548, 0.7348], ["O", 0.5424, 0.9297, 0.4967], ["O", 0.5317, 0.1896, 0.6536], ["Ga", 0.5757, 0.8069, 0.6886], ["O", 0.079, 0.5726, 0.9843], ["O", 0.2612, 0.21, 0.8006], ["O", 0.8331, 0.5107, 0.6552], ["Ga", 0.7959, 0.8801, 0.8956], ["Ga", 0.7674, 0.6566, 0.6514], ["O", 0.1868, 0.2289, 0.6592], ["O", 0.1557, 0.282, 0.5654], ["O", 0.7888, 0.2779, 0.6667], ["O", 0.6793, 0.5577, 0.8817], ["O", 0.1694, 0.0196, 0.557], ["Ga", 0.1138, 0.792, 0.7617], ["O", 0.352, 0.0184, 0.7712], ["O", 0.4556, 0.0863, 0.8905], ["O", 0.974, 0.1557, 0.8874], ["O", 0.1225, 0.132, 0.974], ["O", 0.7797, 0.8213, 0.7917], ["O", 0.8656, 0.8023, 0.6476], ["Ga", 0.0213, 0.8019, 0.6703], ["O", 0.9722, 0.7878, 0.9542], ["Ga", 0.0088, 0.0178, 0.8566], ["Ga", 0.354, 0.2175, 0.6634], ["O", 0.8586, 0.0296, 0.7323], ["O", 0.4356, 0.6365, 0.8768], ["Ga", 0.9864, 0.4025, 0.8598], ["Ga", 0.9142, 0.3229, 0.5257], ["O", 0.5556, 0.7016, 0.4631], ["O", 0.9093, 0.3592, 0.5819], ["O", 0.5104, 0.8799, 0.6407], ["O", 0.667, 0.1404, 0.8789], ["O", 0.0353, 0.7028, 0.8043], ["O", 0.8092, 0.6289, 0.5911], ["Ga", 0.8849, 0.7213, 0.8219], ["Ga", 0.4712, 0.7809, 0.5064], ["O", 0.9683, 0.1676, 0.5248], ["O", 0.0205, 0.428, 0.5013], ["O", 0.2227, 0.8317, 0.7139], ["O", 0.7526, 0.4174, 0.7311], ["Ga", 0.6666, 0.5325, 0.8232], ["O", 0.621, 0.6259, 0.9683], ["O", 0.0194, 0.5305, 0.898], ["O", 0.3673, 0.2869, 0.61], ["Ga", 0.559, 0.1803, 0.9232], ["O", 0.4169, 0.2487, 0.9571], ["Ga", 0.1357, 0.1548, 0.5232], ["Ga", 0.7174, 0.7025, 0.5524], ["Ga", 0.5351, 0.2889, 0.6029], ["O", 0.1777, 0.9023, 0.7978], ["O", 0.6914, 0.2624, 0.5835], ["O", 0.8116, 0.5848, 0.8018], ["Ga", 0.9249, 0.1454, 0.7654], ["O", 0.8119, 0.1944, 0.8039], ["Ga", 0.736, 0.0781, 0.6976], ["Ga", 0.1952, 0.6575, 0.6099], ["Ga", 0.4839, 0.4962, 0.5473], ["O", 0.5179, 0.4214, 0.6876], ["O", 0.3048, 0.7994, 0.4952], ["O", 0.5318, 0.9242, 0.8153], ["O", 0.9763, 0.2611, 0.7271], ["Ga", 0.4176, 0.3806, 0.9232], ["O", 0.5096, 0.0769, 0.5782], ["O", 0.3858, 0.3611, 0.8689], ["O", 0.6628, 0.7965, 0.8758], ["Ga", 0.9769, 0.4805, 0.9513], ["Ga", 0.6455, 0.2284, 0.5264], ["Ga", 0.6492, 0.3311, 0.6948], ["Ga", 0.3697, 0.4323, 0.7285], ["O", 0.7724, 0.3096, 0.4972], ["Ga", 0.1347, 0.2567, 0.7133], ["Ga", 0.8783, 0.0268, 0.5246], ["O", 0.4715, 0.7692, 0.9399], ["Ga", 0.0554, 0.0122, 0.6011], ["O", 0.3429, 0.0496, 0.6614], ["O", 0.6129, 0.1317, 0.9766], ["O", 0.5679, 0.6506, 0.8064], ["O", 0.09, 0.5506, 0.5813], ["O", 0.1982, 0.4075, 0.72], ["O", 0.8413, 0.3412, 0.8769], ["O", 0.3409, 0.7281, 0.7911], ["Ga", 0.3061, 0.0126, 0.9005], ["Ga", 0.8152, 0.5654, 0.7436], ["O", 0.1584, 0.0945, 0.7267], ["Ga", 0.1497, 0.5085, 0.5288], ["O", 0.1955, 0.6952, 0.9105], ["Ga", 0.0957, 0.2122, 0.9202], ["Ga", 0.3232, 0.3047, 0.5528], ["O", 0.3746, 0.259, 0.7217], ["O", 0.684, 0.8556, 0.5783], ["Ga", 0.3971, 0.5917, 0.8195], ["Ga", 0.802, 0.9182, 0.6134], ["O", 0.0948, 0.9403, 0.6515], ["Ga", 0.4864, 0.0372, 0.6323], ["O", 0.9796, 0.816, 0.7265], ["O", 0.5268, 0.4641, 0.6027], ["O", 0.783, 0.7264, 0.5028], ["O", 0.3094, 0.471, 0.5405], ["Ga", 0.9316, 0.5056, 0.6075], ["Ga", 0.4725, 0.5465, 0.6514], ["Ga", 0.4797, 0.7579, 0.6017], ["O", 0.2201, 0.1441, 0.8882], ["O", 0.4975, 0.2994, 0.5436], ["O", 0.2343, 0.5512, 0.8392], ["O", 0.2944, 0.9407, 0.951], ["Ga", 0.8966, 0.3867, 0.6943], ["O", 0.9196, 0.9405, 0.4806], ["O", 0.9631, 0.5184, 0.725], ["Ga", 0.3443, 0.7582, 0.9027], ["O", 0.5459, 0.6732, 0.5525], ["Ga", 0.5536, 0.0625, 0.8449], ["Ga", 0.1873, 0.0606, 0.7832], ["O", 0.1729, 0.6303, 0.7472], ["O", 0.3576, 0.5745, 0.6954], ["O", 0.6104, 0.165, 0.4689]]}, "definitions": "The barrier for holes is the channel's valence edge less the insulator's, and that for electrons is the insulator's conduction edge less the channel's. By our own rule, the glass's valence edge passes over one filled level for every 20 anions, which in oxides usually puts it 0.2 to 0.7 eV under the highest, and with nitrogen can put it further. Its conduction edge passes over up to as many empty levels that are spread over fewer than ten atoms.", "run_times": ["r²SCAN and HSE06 on the channel's crystal in our DFT code (8 atoms): 46 s on 16 vCPUs (Intel Xeon).", "melt, quench and vibrations of the glass with PET-MAD, 6 runs (125 atoms): 2,142 to 2,286 s each on 4 vCPUs (AMD EPYC).", "r²SCAN relaxation of the glass in our DFT code, 6 runs (125 atoms): 135 to 645 s each on 16 vCPUs (AMD EPYC, Intel Xeon).", "levels of the glass in our DFT code, once with HSE06 and twice with dielectric-dependent PBE0, 6 runs (125 atoms): 434 to 827 s each on 16 vCPUs (AMD EPYC).", "melt and quench of the insulator on the channel with PET-MAD, 10 runs (255 atoms): 990 to 4,998 s each on 16 vCPUs (AMD EPYC).", "r²SCAN relaxation of the stack in our DFT code, 10 runs (255 atoms): 244 to 381 s each on 16 vCPUs (AMD EPYC, Intel Xeon)."]}